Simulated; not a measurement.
{"formula": "InAl3N4", "space_group": "Cm", "property": "lattice thermal conductivity", "of": {"temperature_K": 600}, "method": {"name": "the phonons' Boltzmann equation with three-phonon, four-phonon and isotope scattering, and wave-like tunnelling between branches, on forces from r²SCAN", "program": "The DFT code, phono3py 4.13 and FourPhonon 1.3, with our own scripts for the force constants", "known_error": "In our test of r²SCAN near 300 K on 44 crystals that are bonded in three dimensions, it lay typically 13% above single crystals' measured values and 50% above polycrystals', and one in ten was off by a factor of 2."}, "notes": ["The conductivity is the ordered model's. Scattering by disorder is left out, so the disordered alloy's may be several times lower, above all where it mixes unlike masses.", "The conductivity is a mean over directions, for the perfect lattice as it is at 0 K, whether or not that survives to this temperature.", "The force constants were fitted to the forces in 178 randomly displaced supercells, with Born charges found by perturbation theory with r²SCAN.", "The strongest bonds set the cubic forces' share, which says little of a loosely held atom.", "The carriers' medians are weighted by the heat that each mode carries, and that of the free path needn't be the product of the other two. These medians follow whichever modes still carry the heat, so more scattering can raise them.", "Branches are counted from the lowest at each wavevector.", "The phonons' mesh has 1,350 wavevectors, and a listed mode's share of the heat is that of all its equivalent wavevectors together. The modes nearest Γ also stand for the longer waves that the mesh misses, so their shares, and those of the lowest frequencies, depend on the mesh.", "Tunnelling between branches is in the conductivity, and is left out of the shares of the heat and of the medians. Tunnelling isn't calculated again for any figure in grains, with one isotope or without four-phonon scattering.", "The grains' walls are taken to scatter every phonon.", "Wavevectors q are in the reciprocal axes of the conventional cell.", "The remaining notes are on the crystal's structure and ground state.", "The gap in r²SCAN is typically 20 to 30% too narrow, by our tests."], "values": {"conductivity_W_per_m_K": 34, "conductivity_by_axis_W_per_m_K": {"a": 28, "b": 44, "c": 30}, "isotopically_pure_conductivity_W_per_m_K": 34, "conductivity_in_100_nm_grains_W_per_m_K": 18, "lattice_thermal_diffusivity_mm2_per_s": 11, "isochoric_heat_capacity_MJ_per_m3_K": 3.16, "heat_carriers": {"median_free_path_nm": 97, "median_speed_km_per_s": 4.0, "median_lifetime_ps": 27, "percent_of_heat_capacity_that_carries_half_the_heat": 1.2}, "frequency_below_which_heat_is_carried_cm-1": {"50%": 99, "90%": 335}, "percent_of_heat_by_frequency_cm-1": {"0 to 50": 16, "50 to 100": 35, "100 to 150": 17, "150 to 200": 5, "200 to 250": 7, "250 to 300": 6, "300 to 350": 5, "350 to 400": 3, "400 to 450": 2, "over 450": 3}, "percent_of_heat_by_branch": {"1": 24, "2": 25, "3": 20, "4": 6, "5": 5, "6": 5, "7 to 24": 15}, "modes_that_carry_the_most_heat": [{"branch": 1, "at": "q = (1/5, 0, 0)", "equivalent_wavevectors": 2, "frequency_cm-1": 27, "speed_km_per_s": 4.1, "lifetime_ps": 390, "percent_of_heat": 2.2}, {"branch": 3, "at": "q = (1/5, 0, −1/9)", "equivalent_wavevectors": 2, "frequency_cm-1": 61, "speed_km_per_s": 8.1, "lifetime_ps": 84, "percent_of_heat": 2.0}, {"branch": 3, "at": "q = (0, 1/15, 0)", "equivalent_wavevectors": 2, "frequency_cm-1": 59, "speed_km_per_s": 7.8, "lifetime_ps": 82, "percent_of_heat": 1.9}, {"branch": 3, "at": "q = (0, 0, 1/9)", "equivalent_wavevectors": 2, "frequency_cm-1": 64, "speed_km_per_s": 8.2, "lifetime_ps": 71, "percent_of_heat": 1.8}, {"branch": 3, "at": "q = (1/5, 1/15, 0)", "equivalent_wavevectors": 4, "frequency_cm-1": 77, "speed_km_per_s": 7.2, "lifetime_ps": 50, "percent_of_heat": 1.6}, {"branch": 2, "at": "q = (1/5, 0, 0)", "equivalent_wavevectors": 2, "frequency_cm-1": 28, "speed_km_per_s": 4.3, "lifetime_ps": 230, "percent_of_heat": 1.4}, {"branch": 2, "at": "q = (1/5, 0, −1/9)", "equivalent_wavevectors": 2, "frequency_cm-1": 34, "speed_km_per_s": 4.7, "lifetime_ps": 170, "percent_of_heat": 1.4}, {"branch": 2, "at": "q = (0, 0, 1/9)", "equivalent_wavevectors": 2, "frequency_cm-1": 36, "speed_km_per_s": 4.8, "lifetime_ps": 160, "percent_of_heat": 1.4}], "heat_capacity_weighted_anharmonic_linewidth_percent_of_frequency": 0.76, "cubic_forces_at_classical_thermal_displacements_percent_of_harmonic": 19, "four_phonon_percent_of_heat_carrying_phonons_scattering": 6, "tunnelling_percent_of_conductivity": 1}, "structure": {"cell": {"a": 11.774, "b": 3.202, "c": 5.575, "beta": 117.84}, "sites": [["In", "2a", 0, 0, 0], ["Al", "2a", 0.2443, 0, 0.5813], ["Al", "2a", 0.4968, 0, 0.5036], ["Al", "2a", 0.7546, 0, 0.0932], ["N", "2a", 0.2037, 0, 0.2049], ["N", "2a", 0.4232, 0, 0.734], ["N", "2a", 0.6861, 0, 0.6944], ["N", "2a", 0.9375, 0, 0.2983]], "relaxed_in": "r²SCAN", "starting_structure": "an ordered model of a disordered alloy, made by putting other elements into a structure from the Materials Project or the Crystallography Open Database and relaxing it with the learned potential PET-OMat"}, "ground_state": {"method": "r²SCAN", "program": "dft", "energy_above_hull_meV_per_atom": 85, "magnetic_order": "none"}, "notes_on_the_results": {"notes": ["The conductivity would be 7% higher without four-phonon scattering, and 3% lower in the relaxation-time approximation.", "Our own correction for the longest sound waves, which phono3py's mesh samples poorly, gives 12% of the conductivity.", "A separate calculation of its harmonic spectrum, by frozen waves, found no imaginary mode at its own wavevectors."]}, "run_times": {"this_property": ["Drawing of randomly displaced supercells: 2 s on 4 vCPUs (AMD EPYC).", "r²SCAN single point, 182 runs: from 5 s (24 atoms, 2×2×2 k-mesh) to 15 s (40 atoms, 12 k-points) on 4 vCPUs, summing to 25 min.", "r²SCAN DFPT permittivity and Born charges with their ground state (8 atoms, 160 k-points, further k-points of its own for the field's response): 10 s on 16 vCPUs (AMD EPYC).", "phono3py and FourPhonon, phonon Boltzmann transport with three-phonon scattering and randomly sampled four-phonon processes, after a fit of force constants to given forces (8 atoms, 1,350 three-phonon q-points): 5.5 min on 16 vCPUs (Intel Xeon).", "Together these used 3.1 vCPU-hours."]}}